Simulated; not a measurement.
{"formula": "C28H46Mn", "space_group": "P-1", "property": "orbital make-up of the electronic states", "method": {"name": "r²SCAN+rVV10, with Löwdin's projections of the states", "program": "our DFT code", "known_error": "In our tests on 61 crystals, our DFT code and VASP agreed within 0.05 eV on a centre and 1 point on a share nine times in ten, but another choice of orbitals often changes a share by 10 to 60% of itself, and typically moves a centre by 0.1 eV, or by 0.3 for an early metal's d and 0.7 for a metal's p."}, "notes": ["Our DFT code projects the states on free atoms' orbitals, made orthogonal by Löwdin's method, and our own script averages over energy, so counts and shares are approximate.", "A shell's centre is the mean energy of the middle 80% of its filled states, over all its element's atoms, and its marks are the means around their 10% and 90% points. Its count includes its share of the bonds, so a formally empty shell has one too.", "Energies are from the valence-band top, and states are counted down to −12 eV, or −17 for C 2p. A shell may have gaps between its marks, so its centre is a mean and needn't be a level. Weight in a distant band can pull a mark far out, and the centre too.", "The shares of the highest filled and the lowest empty state are means over any states that are degenerate with them. Those within 0.3 eV can differ, since a flatter band nearby can outweigh that state.", "The rest of the states lies in shells that aren't named, such as most elements' outer s, or in no orbital, as between the atoms. Most metals' empty p shells aren't projected on, so their neighbours' counts and shares take in part of that weight.", "The remaining notes are on the crystal's structure and ground state.", "Without a U, the gap in r²SCAN+rVV10 of a compound with moments on an open d shell can be several times too narrow.", "r²SCAN+rVV10 can choose the wrong magnetic order, or give one to a crystal that really has none."], "caution": "The crystal's structure or ground state is in some doubt; see the notes after the results.", "values": {"filled_shells": {"Mn 3d": {"electrons_per_atom": 5.7, "centre_eV": -1.2, "lower_mark_eV": -4.0, "upper_mark_eV": -0.1}, "C 2p": {"electrons_per_atom": 3.2, "centre_eV": -6.59, "lower_mark_eV": -11.3, "upper_mark_eV": -3.8}, "H 1s": {"electrons_per_atom": 0.6, "centre_eV": -6.36, "lower_mark_eV": -9.5, "upper_mark_eV": -4.6}}, "shares_within_0.3_eV_of_the_valence_band_top_percent": {"Mn 3d": 85, "C 2p": 4, "H 1s": 2, "the rest": 10}, "shares_within_0.3_eV_of_the_conduction_band_bottom_percent": {"Mn 3d": 70, "C 2p": 26, "H 1s": 1, "the rest": 3}, "shares_of_the_highest_filled_state_percent": {"Mn 3d": 85, "C 2p": 4, "H 1s": 1, "the rest": 9}, "shares_of_the_lowest_empty_state_percent": {"Mn 3d": 70, "C 2p": 26, "H 1s": 1, "the rest": 3}, "other_spins_edge_below_the_valence_band_top_eV": 0.71, "other_spins_edge_above_the_conduction_band_bottom_eV": 1.28, "top_and_bottom_have_opposite_spins": false}, "structure": {"cell": {"a": 8.437, "b": 8.853, "c": 9.04, "alpha": 82.88, "beta": 81.49, "gamma": 62.08}, "sites": [["Mn", "1a", 0, 0, 0], ["C", "2i", 0.0473, 0.2043, 0.2548], ["C", "2i", 0.0541, 0.6183, 0.6816], ["C", "2i", 0.0657, 0.8171, 0.8471], ["C", "2i", 0.1069, 0.7325, -0.0075], ["C", "2i", 0.1753, 0.9041, 0.8075], ["C", "2i", 0.1917, -0.0023, 0.66], ["C", "2i", 0.2321, 0.1778, 0.1797], ["C", "2i", 0.2559, 0.1297, 0.6744], ["C", "2i", 0.2402, 0.7643, 0.0422], ["C", "2i", 0.2811, 0.8701, 0.9284], ["C", "2i", 0.2799, 0.5643, 0.2726], ["C", "2i", 0.3138, 0.7101, 0.1927], ["C", "2i", 0.3216, 0.8695, 0.5456], ["C", "2i", 0.5146, 0.6602, 0.1796], ["H", "2i", 0.0213, 0.3957, 0.3998], ["H", "2i", 0.049, 0.6539, 0.0534], ["H", "2i", 0.0682, 0.1084, 0.349], ["H", "2i", 0.0582, 0.0652, 0.6183], ["H", "2i", 0.0738, 0.5187, 0.772], ["H", "2i", 0.1729, 0.2162, 0.7621], ["H", "2i", 0.187, 0.5947, 0.6271], ["H", "2i", 0.2188, 0.2676, 0.0819], ["H", "2i", 0.1362, 0.6009, 0.2954], ["H", "2i", 0.2522, 0.2057, 0.5687], ["H", "2i", 0.2428, 0.8207, 0.2622], ["H", "2i", 0.3058, 0.2002, 0.2573], ["H", "2i", 0.3127, 0.0482, 0.1426], ["H", "2i", 0.2731, 0.7802, 0.5246], ["H", "2i", 0.3952, 0.0667, 0.7022], ["H", "2i", 0.3401, 0.9351, 0.4389], ["H", "2i", 0.3755, 0.9194, 0.9328], ["H", "2i", 0.3381, 0.5254, 0.3795], ["H", "2i", 0.3433, 0.4529, 0.2045], ["H", "2i", 0.4535, 0.7947, 0.5878], ["H", "2i", 0.4397, 0.3649, 0.709], ["H", "2i", 0.4557, 0.2387, 0.878], ["H", "2i", 0.4062, 0.4559, 0.8815]], "relaxed_in": "r²SCAN+rVV10", "starting_structure": "a measured one from the Crystallography Open Database"}, "ground_state": {"method": "r²SCAN+rVV10", "program": "our DFT code", "energy_above_hull_meV_per_atom": 77, "magnetic_order": "ferromagnetic", "kind_of_order_is_decided_in_this_method": false}, "notes_on_the_results": {"notes": ["The remaining notes are on the crystal's structure and ground state.", "The crystal's relaxation moved far from the starting structure.", "Its volume ends 9% smaller than in the measured structure from which it began. The calculation leaves out thermal and zero-point expansion.", "The magnetic order is undecided, since the lowest states are too close to rank with confidence. The spins lie 8.4 Å or more apart and hardly couple, so they would be paramagnetic at all but the lowest temperatures."]}, "run_times": {"this_property": ["Our DFT code, r²SCAN+rVV10 single point with density of states (75 atoms, 48 k-points, 392-point k-mesh for the density of states, spin-polarised): 9.2 min on 16 vCPUs (Intel Xeon)."]}}